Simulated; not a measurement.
{"formula": "Ba2Hf7O16", "space_group": "R-3", "property": "electronic permittivity and Born charges", "method": {"name": "HSE06 perturbation theory, with the ions held, on the structure from r²SCAN", "program": "dft", "known_error": "In our tests of HSE06 on 19 crystals without moments, the electronic permittivity was typically 2% from the measured one, and at worst 35% too low."}, "notes": ["The indices and the reflectance, at normal incidence, hold well below the gap and above the vibrations, and the polarisability is by Clausius and Mossotti's relation. A single permittivity is a mean over directions, and the single index and the reflectance follow from the mean electronic permittivity. The principal indices are listed lowest first, and the birefringence is their spread.", "Tensors have x along a and y in the plane of a and b, and a Born tensor is that of the atom at its site's listed position, with a row for each direction of the field. An element's sites are numbered in the structure's order.", "The structure's stability wasn't tested in HSE06.", "The values leave out spin–orbit coupling.", "The remaining notes are on the crystal's structure and ground state.", "The gap in r²SCAN is typically 20 to 30% too narrow, by our tests."], "values": {"electronic_permittivity": 4.1, "refractive_index": 2.03, "principal_refractive_indices": [2.01, 2.01, 2.054], "birefringence": 0.043, "reflectance_below_the_gap": 0.115, "electronic_polarisability_Å3_per_formula_unit": 39.2, "electronic_permittivity_tensor": [[4.04, 0, 0], [0, 4.04, 0], [0, 0, 4.22]], "born_charges_e": [{"site": "Ba", "mean": 2.74, "tensor": [[2.58, 0, 0], [0, 2.58, 0], [0, 0, 3.05]]}, {"site": "Hf1", "mean": 5.62, "tensor": [[5.4, -0.02, 0], [0.02, 5.4, 0], [0, 0, 6.07]]}, {"site": "Hf2", "mean": 5.06, "tensor": [[5.24, 0.59, 0.18], [0.59, 4.78, -0.26], [0.11, -0.24, 5.17]]}, {"site": "O1", "mean": -2.65, "tensor": [[-3.09, 0.13, 0], [-0.13, -3.09, 0], [0, 0, -1.76]]}, {"site": "O2", "mean": -2.52, "tensor": [[-2.89, -0.13, 0], [0.13, -2.89, 0], [0, 0, -1.79]]}, {"site": "O3", "mean": -2.68, "tensor": [[-1.96, 0.37, -0.52], [0.37, -2.45, 0.89], [-0.54, 0.89, -3.63]]}, {"site": "O4", "mean": -2.51, "tensor": [[-2.87, -0.33, 0.14], [-0.33, -2.28, -0.04], [0, 0, -2.38]]}]}, "structure": {"cell": {"a": 6.437, "c": 27.028}, "sites": [["Ba", "6c", 0, 0, 0.3339], ["Hf", "3a", 0, 0, 0], ["Hf", "18f", 0.0028, 0.3672, 0.8835], ["O", "6c", 0, 0, 0.2337], ["O", "6c", 0, 0, 0.4328], ["O", "18f", 0.0053, 0.2677, 0.9549], ["O", "18f", 0.0126, 0.285, 0.1373]], "relaxed_in": "r²SCAN", "starting_structure": "a calculated one from the Materials Project"}, "ground_state": {"method": "r²SCAN", "program": "dft", "energy_above_hull_meV_per_atom": 46, "magnetic_order": "none"}, "run_times": {"this_property": ["HSE06 single point (25 atoms, 16 k-points): 27 s on 16 vCPUs (AMD EPYC).", "HSE06 DFPT permittivity and Born charges with their ground state (25 atoms, 16 k-points): 8.1 min on 16 vCPUs (AMD EPYC).", "Together these used 2.3 vCPU-hours."]}}